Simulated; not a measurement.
{"formula": "YbCu2", "space_group": "Imma", "property": "electric field gradients and quadrupole couplings", "method": {"name": "r²SCAN", "program": "dft", "known_error": "In our tests on 74 crystals, 83 quadrupole couplings of various elements lay typically 10% from the measured ones, and within 25% four times in five, though small ones can be far off."}, "notes": ["The gradients are for atoms at rest. Vzz is the tensor's principal value of largest size. A coupling is the size of eQVzz/h, for the isotope's tabulated quadrupole moment Q (Stone, IAEA, INDC(NDS)-0833, 2021).", "Spin–orbit coupling is left out, which can move the gradients at and beside Yb. In our tests it moved some heavy elements' by next to nothing, and Bi's in Bi₂Se₃ by over half.", "The remaining notes are on the crystal's structure and ground state.", "r²SCAN binds trivalent Yb too weakly, by about 0.6 eV for each Yb atom beyond its usual error, and divalent YbCl₂ by 0.4, in our tests against measurement. It also puts Yb's filled 4f levels too high, which narrows the gap of a compound of divalent Yb or closes it."], "caution": "The crystal's structure or ground state is in some doubt; see the notes after the results.", "structure": {"cell": {"a": 4.231, "b": 6.793, "c": 7.244}, "sites": [["Yb", "4e", 0, 0.25, 0.0478], ["Cu", "8h", 0, 0.0585, 0.663]], "relaxed_in": "r²SCAN", "starting_structure": "a measured one from the Crystallography Open Database"}, "values": {"sites": {"Yb": {"Vzz_1e21_V_per_m2": null}, "Cu": {"Vzz_1e21_V_per_m2": 2.66, "asymmetry": 0.43, "Vzz_axis": "at 78° to its shortest bond (to Cu)", "isotope": "63Cu", "quadrupole_coupling_size_MHz": 14.2, "highest_NQR_line_MHz": 7.29}}}, "ground_state": {"method": "r²SCAN", "program": "dft", "energy_above_hull_meV_per_atom": 0, "magnetic_order": "none"}, "notes_on_the_results": {"notes": ["In 10²¹ V/m², Vzz comes out as −2.32 (asymmetry 0.09) at Yb. That isn't given as a value, since the f shell may be partly filled, and this calculation can't be relied on for which of its orbitals are filled.", "By Löwdin's projections, Cu's d orbitals hold 9.75 electrons, and dxy + dx²−y² − (dxz + dyz)/2 − dz² is 0.00, with z along the axis of Vzz. These counts move charge from anions to cations, so they compare only between sites with like neighbours, and to about 0.03 electron. A positive imbalance makes Vzz more positive, but uneven p orbitals, which aren't counted, often outweigh it.", "The remaining notes are on the crystal's structure and ground state.", "Learned potentials relaxed some other structures of this formula and put them higher, and DFT didn't calculate them, so one may still be lower.", "Spin–orbit coupling takes the ground state's density of states at the Fermi level from 0.57 to 1.22 per eV per atom. So large a change may come from a sharp peak, and is then unreliable."]}, "run_times": {"this_property": ["r²SCAN single point with electric field gradients, 2 runs (6 atoms): 21 s (2,048 k-points) and 30 s (4,000 k-points) on 16 vCPUs (AMD EPYC).", "r²SCAN single point (6 atoms, 864 k-points): 46 s on 4 vCPUs (AMD EPYC).", "Together these used 17 vCPU-minutes."]}}